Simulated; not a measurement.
{"material": "amorphous Co₆₅B₁₅Hf₁₄Cr₆", "nominal_atomic_percent": {"B": 15.0, "Co": 65.0, "Cr": 6.0, "Hf": 14.0}, "how_its_cells_were_made": "The learned potential PET-OMat-S 1.0 cooled 4 melts of about 100 atoms (starting temperature 3800 to 4200 K) at 100 to 120 K/ps, with its pressure corrected to DFT's, to 45% of their starting temperature, and then to 300 K in a few ps. VASP, in r²SCAN at one k-point, with collinear spin from a ferromagnetic start, then relaxed each glass's atoms and volume at 0 K. So fast a quench leaves more disorder than a real glass has, and the composition may really crystallise or unmix.", "cell": "Number 1 of 3. One cell's values scatter about the glass's.", "atoms_in_the_cell": {"B": 15, "Co": 65, "Cr": 6, "Hf": 14}, "structure": {"method": "A learned potential's quench, relaxed in r²SCAN by VASP.", "cubic_cell_side_angstrom": 10.494, "positions_angstrom": {"B": [[8.02, 1.24, 3.0], [3.57, 4.43, 7.32], [2.86, 4.9, 3.53], [4.87, 1.77, 7.62], [9.39, 6.37, 5.61], [10.44, 4.11, 3.35], [2.59, 0.59, 1.75], [7.22, 9.21, 1.16], [0.12, 9.54, 4.44], [1.51, 1.98, 6.61], [5.04, 8.38, 9.73], [2.66, 5.06, 0.49], [8.49, 2.77, 0.09], [8.28, 0.15, 1.25], [7.57, 5.82, 10.29]], "Co": [[1.04, 0.16, 3.01], [9.48, 1.75, 1.75], [0.81, 0.88, 8.48], [0.94, 4.59, 10.11], [6.18, 7.76, 8.14], [7.61, 6.0, 4.5], [7.22, 8.68, 4.41], [7.41, 0.95, 4.96], [6.52, 9.43, 6.49], [6.33, 1.6, 9.62], [3.95, 3.49, 0.14], [9.35, 7.87, 4.27], [3.9, 5.31, 1.94], [5.56, 5.26, 3.72], [9.43, 5.8, 3.04], [7.02, 0.97, 7.46], [2.19, 1.57, 0.01], [8.73, 0.89, 9.79], [8.93, 9.86, 5.61], [8.86, 8.96, 0.16], [8.21, 7.77, 2.28], [8.15, 7.61, 6.56], [2.12, 8.92, 4.8], [6.83, 3.94, 10.46], [0.89, 8.18, 9.52], [1.79, 9.05, 7.56], [2.63, 6.97, 6.56], [6.97, 9.68, 9.41], [7.29, 5.59, 1.81], [4.11, 1.46, 9.45], [9.35, 1.17, 7.1], [5.7, 1.62, 3.51], [4.12, 1.9, 1.76], [1.65, 3.6, 4.43], [6.73, 7.64, 0.15], [9.86, 4.45, 5.23], [3.48, 2.79, 6.22], [0.82, 0.09, 6.06], [5.08, 0.79, 5.9], [5.66, 3.74, 1.92], [10.49, 2.52, 10.07], [6.97, 1.85, 1.34], [2.83, 9.86, 9.58], [9.06, 4.7, 9.55], [4.7, 5.95, 7.6], [9.6, 4.1, 1.4], [8.42, 7.15, 8.95], [3.88, 9.16, 6.3], [8.33, 5.06, 6.85], [3.51, 7.8, 8.6], [2.99, 0.65, 7.36], [4.12, 3.33, 3.82], [3.06, 9.33, 2.56], [1.38, 5.49, 2.15], [4.95, 9.6, 4.16], [2.65, 5.5, 8.86], [4.94, 10.03, 8.31], [6.8, 5.42, 8.37], [0.67, 8.14, 2.7], [8.26, 2.86, 5.99], [0.18, 8.16, 6.11], [9.2, 9.95, 2.99], [6.78, 10.18, 2.73], [5.03, 3.63, 8.54], [3.62, 5.16, 5.38]], "Cr": [[10.33, 3.32, 7.72], [7.92, 3.47, 3.47], [7.85, 3.04, 8.39], [3.35, 7.09, 3.61], [2.39, 2.92, 8.52], [1.55, 4.36, 6.61]], "Hf": [[1.08, 6.25, 4.6], [1.65, 2.92, 1.97], [0.44, 10.27, 0.61], [2.66, 7.55, 0.78], [9.49, 9.38, 8.14], [9.99, 6.65, 0.64], [5.63, 7.59, 2.42], [4.91, 10.23, 0.84], [5.92, 3.75, 5.99], [5.47, 7.14, 5.59], [5.02, 5.86, 10.22], [10.13, 1.79, 4.43], [0.1, 6.28, 7.84], [2.91, 1.02, 4.38]]}}, "density": {"method": "The volume that VASP's r²SCAN gave after the learned potential's quench.", "known_error": "Against 31 measured amorphous metals it was 3% high on average, and its root-mean-square error in a change was 9%.", "g_per_cm3": 9.78}}